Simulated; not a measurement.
{"formula": "BaSr2V2O8", "space_group": "R-3m", "property": "dielectric response", "method": {"name": "r²SCAN perturbation theory, at 0 K", "program": "dft"}, "notes": ["The indices and the reflectance, at normal incidence, hold well below the gap and above the vibrations, and the polarisability is by Clausius and Mossotti's relation. A single permittivity is a mean over directions, and the single index and the reflectance follow from the mean electronic permittivity. The principal indices are listed lowest first, and the birefringence is their spread.", "Tensors have x along a and y in the plane of a and b, and a Born tensor is that of the atom at its site's listed position, with a row for each direction of the field. An element's sites are numbered in the structure's order.", "The listed frequencies are harmonic, at Γ and transverse, with each degenerate set given once, and a negative one is imaginary. Stability away from Γ wasn't calculated.", "The remaining notes are on the crystal's structure and ground state.", "In our tests on thirteen oxides of pentavalent V, the gap in r²SCAN was from 13% narrower than the measured one to 30% wider, and more often wider."], "caution": "Some of these results are doubtful; see the notes after them.", "values": {"static_permittivity": null, "electronic_permittivity": 3.64, "ionic_permittivity": null, "refractive_index": 1.91, "principal_refractive_indices": [1.907, 1.907, 1.908], "birefringence": 0.001, "reflectance_below_the_gap": 0.097, "electronic_polarisability_Å3_per_formula_unit": 21.1, "static_permittivity_tensor": null, "electronic_permittivity_tensor": [[3.64, 0, 0], [0, 3.64, 0], [0, 0, 3.64]], "born_charges_e": [{"site": "Ba", "mean": 2.73, "tensor": [[2.89, 0, 0], [0, 2.89, 0], [0, 0, 2.42]]}, {"site": "Sr", "mean": 2.86, "tensor": [[2.65, 0, 0], [0, 2.65, 0], [0, 0, 3.28]]}, {"site": "V", "mean": 3.37, "tensor": [[3.34, 0, 0], [0, 3.34, 0], [0, 0, 3.44]]}, {"site": "O1", "mean": -1.78, "tensor": [[-1.06, 0, 0], [0, -1.06, 0], [0, 0, -3.22]]}, {"site": "O2", "mean": -1.94, "tensor": [[-2.6, 0.81, 0.5], [0.81, -1.65, -0.29], [0.52, -0.3, -1.57]]}], "infrared_active_frequencies_cm-1": [63, 100, 160, 186, 189, 353, 374, 381, 809, 830, 871], "permittivity_that_each_adds": null, "other_optical_frequencies_cm-1": [-96, 64, 107, 135, 137, 203, 208, 333, 393, 439, 802, 840, 877], "highest_polar_longitudinal_frequency_cm-1": 928}, "structure": {"cell": {"a": 5.651, "c": 20.487}, "sites": [["Ba", "3a", 0, 0, 0], ["Sr", "6c", 0, 0, 0.2036], ["V", "6c", 0, 0, 0.4091], ["O", "6c", 0, 0, 0.3258], ["O", "18h", 0.164, 0.836, 0.562]], "relaxed_in": "r²SCAN", "starting_structure": "a calculated one, made by putting other elements into a structure from the Materials Project or the Crystallography Open Database and relaxing it with the learned potential PET-OMat"}, "ground_state": {"method": "r²SCAN", "program": "dft", "energy_above_hull_meV_per_atom": 0, "magnetic_order": "none"}, "notes_on_the_results": {"notes": ["The static permittivity is too unsure to count as a result. A vibration at Γ is imaginary, at 96i cm⁻¹, so in r²SCAN the crystal would distort, unless zero-point motion or heat holds it. The ions' response holds only at a minimum. Moving the atoms along the vibration at 96i cm⁻¹ would lower the space group to R-3. As calculated, the static permittivity would be 20.1 in the plane of a and b and 9.48 along c, with a mean of 16.6.", "The lowest optical vibration's kinetic energy is 100% O, and the highest one's 92% O.", "By site, the lowest vibration's kinetic energy is 100% O2.", "The structure's symmetry forbids piezoelectricity."], "on_the_method": {"known_error": "In our tests against measurements, in r²SCAN, electronic permittivities under 5, in transition metals' compounds, were typically 10% off (4 crystals)."}}, "run_times": {"this_property": ["r²SCAN DFPT Γ-point phonons, permittivity and Born charges with their ground state (13 atoms, 4×4×4 k-mesh, further k-points of its own for the field's response): 19 s on 16 vCPUs (AMD EPYC)."]}}